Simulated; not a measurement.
{"material": "amorphous Al₆₀B₄₀ oxide", "nominal_atomic_percent": {"Al": 24.0, "B": 16.0, "O": 60.0}, "how_its_cells_were_made": "The learned potential PET-MAD-S 1.6 cooled 6 melts of about 100 atoms (starting temperature 3000 to 3700 K) at 83 to 100 K/ps, with its pressure corrected to DFT's, to 45% of their starting temperature, and then to 300 K in a few ps. VASP, in r²SCAN+rVV10 without spin, then relaxed each glass's atoms and volume at 0 K. Springs kept the hot anions from pairing. So fast a quench leaves more disorder than a real glass has, and the composition may really crystallise or unmix.", "cell": "Number 2 of 6. One cell's values scatter about the glass's.", "atoms_in_the_cell": {"Al": 24, "B": 16, "O": 60}, "structure": {"method": "A learned potential's quench, last relaxed in r²SCAN+rVV10 by our DFT code.", "cubic_cell_side_angstrom": 10.394, "positions_angstrom": {"Al": [[8.25, 1.55, 1.04], [10.09, 8.08, 4.33], [0.63, 8.33, 7.87], [4.05, 7.73, 1.36], [8.6, 7.54, 9.61], [2.93, 0.18, 1.13], [4.35, 3.11, 0.31], [0.18, 3.24, 6.76], [0.9, 0.75, 4.36], [5.32, 9.52, 7.03], [4.34, 1.77, 8.29], [2.92, 7.45, 6.66], [4.02, 1.59, 5.17], [2.44, 4.98, 1.35], [7.77, 4.92, 7.78], [2.03, 3.83, 4.2], [0.03, 5.8, 6.02], [4.85, 3.76, 5.94], [2.72, 9.17, 3.93], [8.32, 7.77, 6.54], [0.91, 7.16, 0.5], [8.2, 8.49, 1.54], [5.77, 6.77, 5.99], [3.79, 6.18, 3.98]], "B": [[6.3, 1.37, 5.99], [0.02, 0.84, 7.15], [8.94, 3.92, 1.95], [7.9, 9.99, 6.02], [7.98, 5.57, 0.43], [2.14, 3.51, 9.03], [6.02, 7.71, 3.25], [5.58, 0.97, 1.0], [3.08, 9.62, 8.75], [6.04, 8.89, 0.07], [10.33, 5.78, 2.5], [2.16, 5.94, 8.77], [6.4, 2.9, 8.18], [1.47, 2.23, 2.18], [9.14, 10.16, 2.9], [8.67, 2.08, 8.71]], "O": [[3.18, 7.66, 4.81], [1.23, 6.94, 9.13], [7.58, 0.84, 5.66], [4.73, 5.48, 5.36], [8.51, 10.35, 1.68], [6.36, 7.57, 4.55], [8.69, 1.33, 9.77], [2.58, 6.89, 1.04], [2.18, 4.81, 9.62], [9.23, 6.84, 5.31], [5.48, 2.75, 9.33], [3.6, 3.23, 4.59], [0.96, 4.36, 5.52], [5.09, 7.93, 10.38], [1.25, 3.26, 8.1], [3.81, 2.46, 6.81], [0.51, 5.59, 1.23], [4.15, 4.6, 1.05], [0.61, 1.47, 6.04], [8.97, 9.24, 5.67], [2.62, 9.79, 9.99], [2.85, 0.47, 4.49], [1.54, 0.91, 1.82], [0.22, 10.07, 7.71], [9.87, 8.16, 0.34], [4.71, 7.9, 6.86], [6.54, 1.8, 1.34], [7.8, 3.18, 8.55], [9.44, 4.82, 2.89], [4.85, 6.97, 2.8], [5.61, 10.16, 0.38], [9.26, 2.64, 1.93], [9.68, 0.66, 3.69], [6.11, 4.08, 7.34], [3.08, 2.58, 9.44], [3.37, 9.2, 2.23], [9.51, 1.89, 7.61], [8.0, 5.8, 9.41], [9.08, 8.77, 3.08], [1.03, 9.27, 4.33], [7.07, 9.21, 6.91], [8.06, 4.32, 0.93], [5.82, 2.44, 5.19], [9.41, 4.67, 7.02], [2.97, 6.01, 7.72], [5.2, 0.3, 5.75], [4.24, 1.45, 1.12], [1.21, 2.42, 3.56], [7.37, 8.71, 10.14], [2.46, 8.82, 7.81], [1.86, 3.28, 1.44], [0.36, 6.83, 3.23], [7.18, 6.43, 6.94], [2.54, 5.22, 3.24], [9.31, 7.78, 8.03], [6.19, 1.62, 7.5], [1.07, 7.23, 6.46], [6.57, 8.5, 2.33], [4.23, 10.33, 8.28], [8.07, 6.7, 1.15]]}}, "density": {"method": "The volume that VASP's r²SCAN+rVV10 gave after the learned potential's quench.", "known_error": "It was 4% from the measured density (root mean square) in 45 oxide glasses and dense films.", "g_per_cm3": 2.63}, "thermal_conductivity": {"method": "Calculated by the harmonic theory of Allen and Feldman, in r²SCAN+rVV10 without spin, by our plane-wave PAW DFT code. That relaxed the cell's atoms again at its volume, to 0.003 eV/Å, and found its force constants by perturbation theory, at 500 eV and Γ. They were interpolated to 4×4×4 wavevectors, with the long-ranged forces of the Born charges. A mode's diffusivity sums its couplings to the others by the heat flux, and we gave that sum's delta function a Gaussian's standard deviation of 1.7 meV, which is four spacings of the lower half of the modes. The modes have Bose–Einstein statistics, and the structure is frozen at every temperature. Anharmonicity, the long free paths of sound waves, any electrons' heat and a film's interfaces are left out.", "known_error": "It usually reads low, and it failed its check on films. For about 55 bulk oxide glasses at room temperature, it gave a median 0.8 of the measured value, and 0.65 to 1.1 for eight in ten. About a quarter of those were measured as diffusivities, which we multiplied by our own heat capacities. For 19 oxide and nitride films the median was 0.8 too, but that range was 0.5 to 1.6, and it predicted the changes between one laboratory's films no better than assuming none. In–Zn and In–Ga–Zn oxides read 0.45 to 0.75, and no oxide of Hf or Zr could be checked. Other temperatures are nearly unchecked, and the cold values can be much lower still, as Si₃N₄'s was at 100 K.", "at_300_k_w_per_m_k": 0.997, "along_x_y_and_z_at_300_k_w_per_m_k": [0.972, 1.18, 0.841], "by_temperature_w_per_m_k": {"100 K": 0.417, "150 K": 0.629, "200 K": 0.79, "250 K": 0.909, "300 K": 0.997, "400 K": 1.12, "500 K": 1.19, "600 K": 1.23}}, "dielectric_response": {"method": "Perturbation theory in r²SCAN+rVV10 by our DFT code, on a shifted 2×2×2 mesh, with the ions' part from the harmonic modes at Γ. One soft mode can dominate that part in a cell.", "known_error": "These weren't themselves checked against measurements. In 356 oxide cells both constants were a median 2% above those of a method in VASP, whose static constant erred by about 25% against measured oxides. That one was 1.6 to 1.8 times too high for five of nine films with much La or Zr, and only 0.4 to 0.6 of the four highest measured constants, those of Nb₂O₅, SrTa₂O₆, LaLuO₃ and a bismuth borate.", "electronic_dielectric_constant": 2.52, "static_dielectric_constant": 5.85, "mean_born_charges_e": {"Al": 2.77, "B": 2.17, "O": -1.69}}, "run_times": ["r²SCAN+rVV10 relaxation, perturbation theory with a field and Allen–Feldman sums in our DFT code (100 atoms): 365 s on 16 vCPUs (AMD EPYC)."]}